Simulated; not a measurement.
{"material": "amorphous Si₃N₄", "defect": "interstitial C", "method": "These results are calculated by density functional theory, in the hybrid HSE06 unless a key names another functional. The film is modelled by 6 periodic cells, with no surface, which were chosen from 32 for a low energy, a wide gap and few dangling bonds. First learned NEP potentials quenched them from the melt at about 20 K/ps and a chosen density, with springs against gas molecules, and the learned PET-MAD-S 1.6 annealed those. r²SCAN then aged each by keeping whichever of over 100 local disturbances lowered it, and r²SCAN+rVV10 relaxed it to zero stress. Plain r²SCAN then relaxed its atoms once more. Each site is a random hollow of a cell. The film only relaxes about the defect, and isn't melted or annealed with it, so an impurity that was there during growth may be bonded otherwise. The search can move the defect by a bond or more, and to another place at each charge. Our plane-wave PAW DFT code relaxed each charge at fixed volume and spin, first in r²SCAN (500 eV) from distorted starts and from the neighbouring charges' structures, and then in HSE06 (450 eV) from the best of those, at Γ. Spin–orbit coupling and zero-point motion are left out. Charged cells have Kumagai and Oba's correction, and vertical levels that of Gake et al., both in our own code, with the film's dielectric constants from perturbation theory in r²SCAN, at Γ in one to three of its cells.", "known_error": "In our tests, mostly on vacancies, H and main-group guests in oxides and nitrides, a site's thermodynamic level in HSE06 moved by 0.05 eV in VASP at the same structures (root mean square), by 0.2 in a cell four times as large, and by 0.2 with 60% more starts, which moved a mean of six sites by 0.1. Most hardly moved, and a few by 1 eV or more. Those starts moved HSE06's vertical levels by 0.4 eV, and formation energies in both HSE06 and r²SCAN by 0.2, apart from two sites in Si₃N₄. Where we compared them, HSE06's gaps of such cells lay from about 1.5 eV under measured ones (SiO₂ and AlN) to about 1 over (Nb₂O₅), so whether a level near an edge is in a real film's gap isn't settled.", "check_against_measurements": "We found no measured level of an identified defect in an amorphous nitride. In HSE06, eleven vertical levels in amorphous oxides were 0.9 eV from measured absorption, photoemission and detrapping energies (root mean square), which misses our bar of 0.6, though an absorption also has the attraction that these leave out. The error in a change was 1.2 eV, against 2.1 for predicting none. HSE06's thermodynamic levels in two silicate glasses failed against redox potentials in melts: under 80% of pairs were in order, and changes were worse than predicting none. A melt compensates each charge and these cells don't, and the errors follow the defect's charge, by about 1 eV for each unit.", "definitions": "A level is the Fermi level at which two relaxed charges are equal in energy, whatever barrier lies between them. A vertical level keeps the atoms of its first charge, and has no attraction between electron and hole. Each method's edges are its own highest filled and lowest empty levels of the same cell with nothing added. They can be tail states, and they and the film's own traps can lie on the miscoordinated atoms that a fast quench leaves. U is the level at which a charge gains an electron less that at which it loses one. It is given only at sites where every carrier is on or beside the defect, and the spin on the C changes in both steps with no bond between anions made or broken, so its mean needn't be the difference of the mean levels. A carrier counts as spread if under about half of it lies in a sphere of 15 atoms' volume. So small a cell can't hold a shallow, hydrogen-like state. A state with no unpaired electron is spin-restricted. Each method has its own state of each charge, which is the lowest that it found, except that one with a spread carrier has to be 0.7 eV lower to count, and one with a carrier trapped elsewhere 0.5 eV. Charges that weren't tried can be lower, as the film itself can trap further carriers. A bond is any contact within 0.45 Å of the covalent radii's sum that no third atom bridges at over 80°. Formation energies have the Fermi level at the method's own valence edge, and exchange atoms with graphite. They leave out what the glass itself gained, where undoing the defect shows a gain. If the C held all the change, its formal valence would be the charge. An atom's spin or share is that in its Voronoi cell.", "charges_tried": ["+3", "+2", "+1", "0", "−1", "−2", "−3"], "charges_left_out_as_too_large_for_the_cell": ["+4", "−4"], "site": "1 of 6", "place_angstrom": [1.68, 8.77, 5.26], "the_host_cells_atoms_by_number_of_bonds_in_r2scan": {"N": {"2": 2, "3": 59, "4": 3}, "Si": {"4": 47, "5": 1}}, "structure_before_relaxing_made_from_the_r2scan_host": {"lattice_angstrom": [[10.575, -0.064, 0.261], [-0.064, 10.598, 0.263], [0.263, 0.264, 11.013]], "positions_angstrom": {"N1": [5.86, 10.84, 11.1], "N2": [1.04, 10.21, 10.11], "N3": [1.37, 6.85, 0.72], "N4": [6.43, 2.37, 1.78], "N5": [6.8, 9.66, 8.43], "N6": [8.39, 6.2, 10.45], "N7": [9.11, 1.7, 3.11], "N8": [3.41, 5.21, 10.64], "N9": [2.42, 2.71, 6.55], "N10": [6.67, 8.37, 11.04], "N11": [2.14, 8.82, 8.37], "N12": [4.31, 4.57, 7.54], "N13": [10.57, 7.93, 3.21], "N14": [2.46, 6.14, 8.75], "N15": [5.8, 4.85, 0.33], "N16": [7.61, 4.13, 3.67], "N17": [10.26, 10.36, 1.89], "N18": [6.0, 1.8, 7.98], "N19": [4.03, 0.7, 6.29], "N20": [7.78, 2.88, 6.27], "N21": [1.61, 2.52, 3.01], "N22": [7.38, 2.46, 10.07], "N23": [0.66, 5.0, 5.82], "N24": [8.38, 9.47, 3.97], "N25": [6.26, 0.21, 5.34], "N26": [8.85, 6.24, 7.53], "N27": [10.48, 2.3, 5.57], "N28": [8.78, 1.52, 8.12], "N29": [8.35, 6.68, 4.36], "N30": [3.2, 0.76, 8.81], "N31": [2.04, 1.33, 0.42], "N32": [7.31, 10.53, 1.84], "N33": [10.16, 8.44, 5.83], "N34": [1.06, 0.19, 6.83], "N35": [1.49, 5.61, 3.24], "N36": [4.04, 6.52, 1.69], "N37": [0.43, 5.0, 10.42], "N38": [5.37, 7.15, 4.33], "N39": [10.44, 2.09, 10.45], "N40": [3.53, 3.65, 1.97], "N41": [6.86, 6.54, 2.11], "N42": [10.54, 3.8, 8.13], "N43": [7.3, 8.27, 6.18], "N44": [0.49, 6.99, 7.58], "N45": [6.46, 5.39, 5.93], "N46": [9.54, 5.72, 2.01], "N47": [3.12, 4.54, 4.73], "N48": [3.68, 8.89, 10.78], "N49": [2.29, 3.32, 9.22], "N50": [8.63, 10.54, 10.34], "N51": [7.07, 4.43, 8.45], "N52": [9.64, 9.11, 8.41], "N53": [4.94, 8.86, 2.1], "N54": [4.69, 2.59, 10.42], "N55": [8.99, 0.14, 5.95], "N56": [4.15, 0.78, 2.23], "N57": [5.3, 2.98, 5.49], "N58": [2.66, 7.0, 5.89], "N59": [3.76, 9.32, 4.57], "N60": [6.28, 6.78, 8.38], "N61": [2.3, 9.06, 2.24], "N62": [4.75, 8.52, 6.75], "N63": [8.3, 3.71, 0.99], "N64": [0.56, 10.64, 4.13], "Si65": [5.8, 1.62, 9.67], "Si66": [0.72, 9.53, 2.73], "Si67": [7.63, 9.87, 5.49], "Si68": [2.42, 4.09, 3.21], "Si69": [3.72, 9.75, 2.94], "Si70": [4.95, 8.96, 0.35], "Si71": [2.12, 7.3, 7.59], "Si72": [2.7, 9.78, 9.67], "Si73": [0.77, 0.85, 11.01], "Si74": [4.17, 4.9, 0.93], "Si75": [7.39, 2.81, 8.03], "Si76": [10.58, 10.13, 5.98], "Si77": [6.89, 6.89, 5.23], "Si78": [8.92, 1.62, 9.87], "Si79": [9.34, 8.07, 4.35], "Si80": [0.84, 3.38, 6.35], "Si81": [9.26, 5.02, 0.46], "Si82": [5.87, 5.29, 7.54], "Si83": [10.4, 5.42, 7.49], "Si84": [5.35, 7.23, 2.63], "Si85": [7.79, 5.95, 8.82], "Si86": [7.97, 2.89, 2.5], "Si87": [0.63, 3.56, 9.45], "Si88": [6.81, 3.87, 5.22], "Si89": [6.26, 8.34, 7.6], "Si90": [1.91, 5.74, 4.95], "Si91": [9.7, 7.76, 7.34], "Si92": [5.56, 1.5, 6.33], "Si93": [8.32, 10.19, 8.65], "Si94": [6.71, 3.36, 0.37], "Si95": [8.81, 0.06, 2.5], "Si96": [3.34, 4.7, 8.97], "Si97": [7.46, 9.94, 11.36], "Si98": [8.1, 5.7, 3.0], "Si99": [3.16, 2.06, 9.98], "Si100": [0.45, 6.52, 2.19], "Si101": [6.74, 6.39, 0.4], "Si102": [1.89, 6.0, 10.43], "Si103": [9.05, 1.78, 6.37], "Si104": [2.88, 2.01, 1.82], "Si105": [3.81, 3.69, 6.05], "Si106": [0.2, 1.76, 3.68], "Si107": [4.66, 10.0, 5.84], "Si108": [2.61, 1.06, 7.12], "Si109": [0.65, 9.73, 8.48], "Si110": [2.79, 7.73, 1.17], "Si111": [4.08, 7.78, 5.33], "Si112": [5.81, 0.81, 1.54], "C113": [1.68, 8.77, 5.26]}}, "gap_in_hse06_ev": 4.44, "gap_in_r2scan_ev": 3.48, "levels": [{"charges": "+3/+2", "above_valence_edge_in_hse06_ev": -0.99, "below_conduction_edge_in_hse06_ev": 5.43, "above_valence_edge_in_r2scan_ev": -1.54, "notes_on_hse06": ["Here it lies below the valence edge, so charge +3 is at best metastable."]}, {"charges": "+2/+1", "above_valence_edge_in_hse06_ev": 1.8, "below_conduction_edge_in_hse06_ev": 2.64, "above_valence_edge_in_r2scan_ev": 1.05}, {"charges": "+1/0", "above_valence_edge_in_hse06_ev": 2.7, "below_conduction_edge_in_hse06_ev": 1.73, "above_valence_edge_in_r2scan_ev": 2.04}, {"charges": "0/−1", "above_valence_edge_in_hse06_ev": 2.34, "below_conduction_edge_in_hse06_ev": 2.09, "above_valence_edge_in_r2scan_ev": 1.48, "notes_on_hse06": ["Here neither charge is the lowest anywhere in the gap.", "Here the spin changes on the atoms beside the C, and hardly on the C itself."]}, {"charges": "−1/−2", "above_valence_edge_in_hse06_ev": 1.9, "below_conduction_edge_in_hse06_ev": 2.54, "above_valence_edge_in_r2scan_ev": 1.32, "notes_on_hse06": ["Here the spin changes on the atoms beside the C, and hardly on the C itself."]}, {"charges": "−2/−3", "above_valence_edge_in_hse06_ev": 3.78, "below_conduction_edge_in_hse06_ev": 0.66, "above_valence_edge_in_r2scan_ev": 2.93, "notes_on_hse06": ["Here a carrier lies mainly on the film's atoms beyond the defect's first neighbours at charge −3, in a trap that the film has anyway or that the defect made."]}, {"charges": "+1/−1", "above_valence_edge_in_hse06_ev": 2.52, "below_conduction_edge_in_hse06_ev": 1.91, "above_valence_edge_in_r2scan_ev": 1.76}, {"charges": "0/−2", "above_valence_edge_in_hse06_ev": 2.12, "below_conduction_edge_in_hse06_ev": 2.31, "above_valence_edge_in_r2scan_ev": 1.4}, {"charges": "+1/−2", "above_valence_edge_in_hse06_ev": 2.32, "below_conduction_edge_in_hse06_ev": 2.12, "above_valence_edge_in_r2scan_ev": 1.61}], "vertical_levels": [{"from_charge": "+3", "to_charge": "+2", "above_valence_edge_in_hse06_ev": 0.92, "below_conduction_edge_in_hse06_ev": 3.51}, {"from_charge": "+2", "to_charge": "+1", "above_valence_edge_in_hse06_ev": 3.49, "below_conduction_edge_in_hse06_ev": 0.94}, {"from_charge": "+1", "to_charge": "+2", "above_valence_edge_in_hse06_ev": 0.42, "below_conduction_edge_in_hse06_ev": 4.02}, {"from_charge": "+1", "to_charge": "0", "above_valence_edge_in_hse06_ev": 4.01, "below_conduction_edge_in_hse06_ev": 0.43}, {"from_charge": "0", "to_charge": "+1", "above_valence_edge_in_hse06_ev": 0.53, "below_conduction_edge_in_hse06_ev": 3.91}, {"from_charge": "−1", "to_charge": "−2", "above_valence_edge_in_hse06_ev": 3.55, "below_conduction_edge_in_hse06_ev": 0.88}, {"from_charge": "−2", "to_charge": "−1", "above_valence_edge_in_hse06_ev": 0.8, "below_conduction_edge_in_hse06_ev": 3.64}], "u_by_charge_in_hse06_ev": {"+2": 2.79, "+1": 0.91}, "states_in_hse06": [{"charge": "+3", "unpaired_electrons": 1, "carriers": "on or beside the defect", "formation_energy_in_r2scan_ev": 3.08, "correction_included_in_hse06_ev": 1.96, "bonds_of_the_added_C": "N at 1.28, N at 1.28 Å", "atoms_with_most_spin": [{"atom": "C113", "spin": 0.62}, {"atom": "N44", "spin": 0.12, "from_the_added_atom_angstrom": 1.3, "bonds": "C at 1.28, Si at 1.70, Si at 2.06, Si at 2.15 Å"}], "other_minima": [{"uncorrected_energy_over_this_in_hse06_ev": -0.24, "unpaired_electrons": 1, "carriers": "some trapped elsewhere in the film"}], "unpaired_electrons_tried_in_either_method": [1], "starts": {"HSE06": 2, "r²SCAN": 29}, "largest_force_ev_per_angstrom": 0.015, "relaxed_positions_of_atoms_that_moved_over_0.15_angstrom": {"N8": [3.37, 5.54, 10.33], "N13": [10.5, 7.96, 3.07], "N14": [1.78, 5.96, 8.49], "N23": [0.85, 4.99, 5.94], "N26": [9.25, 6.28, 7.85], "N27": [10.6, 2.13, 5.61], "N33": [9.94, 8.2, 5.58], "N34": [1.22, 0.22, 6.88], "N40": [3.38, 3.73, 1.72], "N43": [7.56, 8.21, 6.32], "N44": [0.7, 7.5, 6.83], "N58": [2.93, 6.87, 5.9], "N60": [6.44, 6.78, 8.39], "N62": [4.91, 8.5, 6.72], "Si71": [2.27, 7.36, 7.47], "Si74": [4.08, 4.98, 0.73], "Si76": [10.79, 10.86, 5.99], "Si79": [9.16, 8.06, 4.04], "Si83": [10.79, 5.44, 7.72], "Si91": [9.27, 7.87, 7.19], "Si96": [3.17, 4.72, 8.83], "Si102": [1.71, 6.01, 10.39], "Si106": [0.18, 1.82, 3.47], "Si108": [2.76, 1.08, 7.19], "C113": [0.52, 7.78, 5.6]}}, {"charge": "+2", "unpaired_electrons": 0, "carriers": "on or beside the defect", "lowest_of_the_charges_tried_at_fermi_levels": "below 1.80 eV", "formation_energy_in_r2scan_ev": 1.55, "correction_included_in_hse06_ev": 0.89, "bonds_of_the_added_C": "N at 1.32, N at 1.36, Si at 2.04 Å", "unpaired_electrons_tried_in_either_method": [0, 2], "starts": {"HSE06": 1, "r²SCAN": 43}, "largest_force_ev_per_angstrom": 0.025, "relaxed_positions_of_atoms_that_moved_over_0.15_angstrom": {"N8": [3.37, 5.52, 10.35], "N13": [10.47, 7.96, 2.99], "N14": [1.8, 5.94, 8.51], "N23": [0.81, 4.95, 5.93], "N26": [9.25, 6.26, 7.87], "N27": [10.6, 2.12, 5.61], "N29": [8.27, 6.66, 4.23], "N33": [10.06, 8.06, 5.53], "N34": [1.25, 0.24, 6.89], "N40": [3.39, 3.73, 1.76], "N43": [7.61, 8.21, 6.3], "N44": [0.67, 7.39, 6.82], "N58": [2.98, 6.87, 5.99], "N60": [6.45, 6.78, 8.38], "N62": [4.96, 8.52, 6.72], "Si71": [2.24, 7.34, 7.48], "Si74": [4.08, 4.97, 0.75], "Si76": [10.8, 10.85, 6.0], "Si79": [9.19, 8.04, 4.04], "Si83": [10.8, 5.45, 7.71], "Si90": [1.85, 5.9, 4.91], "Si91": [9.47, 7.85, 7.19], "Si96": [3.18, 4.71, 8.84], "Si102": [1.71, 6.0, 10.38], "Si106": [0.18, 1.81, 3.48], "Si108": [2.78, 1.1, 7.18], "Si111": [4.23, 7.77, 5.35], "C113": [0.58, 7.41, 5.46]}}, {"charge": "+1", "unpaired_electrons": 1, "carriers": "on or beside the defect", "lowest_of_the_charges_tried_at_fermi_levels": "above 1.80 eV and below 2.32 eV", "formation_energy_in_r2scan_ev": 2.59, "correction_included_in_hse06_ev": 0.27, "bonds_of_the_added_C": "N at 1.43, N at 1.46, Si at 2.00 Å", "atoms_with_most_spin": [{"atom": "C113", "spin": 0.72}], "unpaired_electrons_tried_in_either_method": [1], "starts": {"HSE06": 1, "r²SCAN": 40}, "largest_force_ev_per_angstrom": 0.032, "relaxed_positions_of_atoms_that_moved_over_0.15_angstrom": {"N8": [3.39, 5.52, 10.37], "N13": [10.49, 7.98, 3.03], "N14": [1.82, 5.95, 8.54], "N23": [0.83, 4.99, 5.93], "N26": [9.22, 6.27, 7.87], "N33": [10.2, 8.42, 5.6], "N34": [1.19, 0.11, 6.77], "N40": [3.38, 3.73, 1.78], "N43": [7.61, 8.22, 6.31], "N44": [0.66, 7.35, 6.84], "N58": [3.01, 6.85, 6.04], "N62": [4.97, 8.54, 6.73], "Si74": [4.09, 4.97, 0.77], "Si79": [9.25, 8.1, 4.13], "Si83": [10.8, 5.49, 7.68], "Si90": [1.82, 5.95, 4.92], "Si91": [9.5, 7.84, 7.21], "Si96": [3.18, 4.72, 8.85], "Si102": [1.73, 6.0, 10.39], "Si111": [4.24, 7.76, 5.37], "C113": [0.73, 7.54, 5.43]}}, {"charge": "0", "unpaired_electrons": 0, "carriers": "on or beside the defect", "formation_energy_in_r2scan_ev": 4.64, "bonds_of_the_added_C": "N at 1.50, N at 1.52, Si at 2.08, Si at 2.16 Å", "other_minima": [{"uncorrected_energy_over_this_in_hse06_ev": 0.15, "unpaired_electrons": 0}, {"uncorrected_energy_over_this_in_hse06_ev": 0.61, "unpaired_electrons": 2}], "unpaired_electrons_tried_in_either_method": [0, 2], "starts": {"HSE06": 3, "r²SCAN": 52}, "largest_force_ev_per_angstrom": 0.02, "relaxed_positions_of_atoms_that_moved_over_0.15_angstrom": {"N8": [3.38, 5.52, 10.38], "N11": [2.25, 8.76, 8.5], "N13": [10.45, 7.97, 3.03], "N14": [1.82, 5.97, 8.55], "N23": [0.81, 5.06, 5.9], "N26": [9.25, 6.27, 7.91], "N33": [10.0, 8.28, 5.61], "N34": [1.22, 0.14, 6.81], "N40": [3.36, 3.74, 1.8], "N43": [7.55, 8.21, 6.29], "N44": [0.7, 7.44, 6.87], "N55": [9.18, 0.08, 5.94], "N58": [3.04, 6.86, 6.09], "N60": [6.44, 6.76, 8.39], "N62": [4.95, 8.57, 6.76], "Si71": [2.25, 7.39, 7.54], "Si74": [4.08, 4.97, 0.78], "Si76": [10.92, 9.88, 5.89], "Si79": [9.19, 8.07, 4.11], "Si83": [10.82, 5.54, 7.67], "Si90": [1.83, 6.07, 4.93], "Si91": [9.53, 7.82, 7.23], "Si96": [3.18, 4.74, 8.85], "Si102": [1.72, 6.01, 10.39], "Si111": [4.24, 7.78, 5.4], "C113": [0.88, 7.94, 5.47]}}, {"charge": "−1", "unpaired_electrons": 1, "carriers": "on or beside the defect", "formation_energy_in_r2scan_ev": 6.12, "correction_included_in_hse06_ev": 0.04, "bonds_of_the_added_C": "N at 1.41, Si at 1.86, Si at 1.87, Si at 1.96 Å", "atoms_with_most_spin": [{"atom": "N58", "spin": 0.67, "from_the_added_atom_angstrom": 1.4, "bonds": "C at 1.41, Si at 1.69 Å"}, {"atom": "N33", "spin": 0.1, "from_the_added_atom_angstrom": 3.3, "bonds": "Si at 1.70, Si at 1.71, Si at 1.77 Å"}], "unpaired_electrons_tried_in_either_method": [1, 3], "starts": {"HSE06": 1, "r²SCAN": 42}, "largest_force_ev_per_angstrom": 0.027, "relaxed_positions_of_atoms_that_moved_over_0.15_angstrom": {"N5": [6.69, 9.54, 8.52], "N20": [7.67, 2.8, 6.14], "N23": [0.56, 4.93, 5.73], "N24": [8.42, 9.61, 4.09], "N28": [8.88, 2.12, 8.14], "N33": [10.0, 8.49, 5.89], "N42": [10.71, 3.87, 8.15], "N50": [8.56, 10.65, 10.07], "N52": [9.63, 8.95, 8.54], "N55": [8.62, 0.11, 6.53], "N58": [1.81, 8.46, 5.34], "N59": [3.91, 9.39, 4.49], "Si75": [7.38, 2.9, 7.9], "Si76": [11.33, 9.67, 5.92], "Si93": [8.26, 10.02, 8.43], "Si97": [7.5, 9.99, 11.19], "C113": [2.44, 7.26, 5.73]}}, {"charge": "−2", "unpaired_electrons": 0, "carriers": "on or beside the defect", "lowest_of_the_charges_tried_at_fermi_levels": "above 2.32 eV and below 3.78 eV", "formation_energy_in_r2scan_ev": 7.43, "correction_included_in_hse06_ev": 0.5, "bonds_of_the_added_C": "N at 1.48, Si at 1.79, Si at 1.80, Si at 1.98 Å", "unpaired_electrons_tried_in_either_method": [0, 2], "starts": {"HSE06": 1, "r²SCAN": 43}, "largest_force_ev_per_angstrom": 0.025, "relaxed_positions_of_atoms_that_moved_over_0.15_angstrom": {"N2": [0.97, 10.3, 10.21], "N5": [6.68, 9.52, 8.53], "N11": [1.98, 8.71, 8.72], "N20": [7.69, 2.8, 6.13], "N23": [0.52, 4.89, 5.7], "N24": [8.42, 9.61, 4.11], "N27": [10.45, 2.16, 5.64], "N28": [8.88, 2.12, 8.14], "N32": [7.42, 10.51, 1.73], "N34": [1.11, 0.1, 6.94], "N35": [1.4, 5.5, 3.14], "N42": [10.72, 3.85, 8.14], "N50": [8.57, 10.66, 10.06], "N52": [9.61, 8.92, 8.56], "N55": [8.61, 0.09, 6.55], "N58": [2.03, 8.5, 6.1], "N59": [3.94, 9.37, 4.48], "N64": [0.73, 10.52, 4.21], "Si71": [2.09, 7.45, 7.55], "Si72": [2.62, 9.81, 9.8], "Si75": [7.38, 2.89, 7.88], "Si76": [11.4, 9.56, 6.01], "Si78": [8.9, 1.74, 9.78], "Si90": [1.74, 5.72, 4.85], "Si93": [8.25, 9.99, 8.44], "Si97": [7.51, 9.99, 11.19], "Si106": [0.26, 1.62, 3.79], "Si109": [0.57, 9.69, 8.62], "C113": [2.48, 7.17, 5.63]}}, {"charge": "−3", "unpaired_electrons": 1, "carriers": "some trapped elsewhere in the film", "lowest_of_the_charges_tried_at_fermi_levels": "above 3.78 eV", "formation_energy_in_r2scan_ev": 10.36, "correction_included_in_hse06_ev": 1.19, "bonds_of_the_added_C": "N at 1.48, Si at 1.80, Si at 1.80, Si at 1.99 Å", "atoms_with_most_spin": [{"atom": "Si97", "spin": 0.64, "from_the_added_atom_angstrom": 7.7, "bonds": "N at 1.74, N at 1.80, N at 1.84 Å"}], "unpaired_electrons_tried_in_either_method": [1], "starts": {"HSE06": 2, "r²SCAN": 43}, "largest_force_ev_per_angstrom": 0.04, "relaxed_positions_of_atoms_that_moved_over_0.15_angstrom": {"N1": [5.76, 10.98, 11.08], "N2": [0.99, 10.31, 10.22], "N5": [6.64, 9.51, 8.5], "N11": [1.99, 8.71, 8.73], "N17": [10.33, 10.44, 2.0], "N20": [7.7, 2.8, 6.15], "N23": [0.52, 4.89, 5.7], "N24": [8.45, 9.61, 4.13], "N27": [10.45, 2.15, 5.65], "N28": [8.88, 2.1, 8.16], "N32": [7.43, 10.49, 1.74], "N34": [1.11, 0.09, 6.95], "N35": [1.4, 5.5, 3.13], "N42": [10.69, 3.86, 8.14], "N50": [8.5, 10.64, 10.1], "N52": [9.6, 8.92, 8.58], "N54": [4.68, 2.74, 10.33], "N55": [8.6, 0.08, 6.57], "N58": [2.04, 8.5, 6.1], "N59": [3.94, 9.37, 4.46], "N64": [0.74, 10.52, 4.22], "Si67": [7.6, 9.87, 5.65], "Si70": [5.1, 9.08, 0.25], "Si71": [2.1, 7.45, 7.56], "Si76": [11.41, 9.56, 6.02], "Si90": [1.74, 5.73, 4.85], "Si93": [8.21, 9.99, 8.48], "Si97": [8.01, 9.61, 11.41], "Si106": [0.26, 1.62, 3.8], "Si109": [0.57, 9.7, 8.65], "Si112": [5.91, 0.76, 1.43], "C113": [2.49, 7.16, 5.63]}}]}